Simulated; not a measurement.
{"formula": "Cs4I2O9", "space_group": "P6_3/mmc", "property": "relaxed structure and formation energy", "method": {"name": "r²SCAN", "program": "our DFT code", "known_error": "On oxides and halides in our tests, it missed measured formation enthalpies by 0.07 eV per atom and volumes by 1% on average. Its competing phases and elements may have used any of our builds. Put on one zero, their energies agreed within 0.13 meV per atom in nine of ten, but about one magnetic run in fifty ended in another state."}, "notes": ["A learned potential took the relaxation's first steps, and DFT finished it. No distortion of lower symmetry was looked for, except any that an order of spins or orbitals brings, so the crystal may be unstable against one.", "The values with spin–orbit coupling rest on a further run, with no atom moved. All the others leave it out. In our tests on six compounds, our DFT code and VASP differed by 0.01 eV per atom on average in the coupling's effect on the formation energy.", "The hull is built from a list of measured and predicted phases of these elements, in the same method. Most of those were relaxed by a learned potential and then loosely by DFT, which in a few left the potential's cell as it was.", "A label such as Cs1 counts that element's sites, in the structure's order.", "The formation energy is relative to bcc Cs, solid I₂ and O₂ molecules.", "Our list of phases has no other structure of this formula, so none was compared.", "The gap in r²SCAN is typically 20 to 30% too narrow, by our tests."], "structure": {"cell": {"a": 6.701, "c": 16.204}, "sites": [["Cs", "2a", 0, 0, 0], ["Cs", "2b", 0, 0, 0.25], ["Cs", "4f", "1/3", "2/3", 0.0964], ["I", "4f", "1/3", "2/3", 0.6608], ["O", "6h", 0.5436, 0.0872, 0.25], ["O", "12k", 0.1968, 0.3936, 0.6071]], "relaxed_in": "r²SCAN", "before_relaxation": {"source": "a guess, made by putting other elements into another crystal's structure, and relaxing or resizing it with learned potentials", "space_group": "P6_3/mmc", "cell": {"a": 6.722, "c": 16.238}, "sites": [["Cs", "2a", 0, 0, 0], ["Cs", "2b", 0, 0, 0.25], ["Cs", "4f", "1/3", "2/3", 0.0915], ["I", "4f", "1/3", "2/3", 0.6604], ["O", "6h", 0.5433, 0.0866, 0.25], ["O", "12k", 0.1962, 0.3924, 0.6061]]}}, "values": {"formation_energy_eV_per_atom": -1.115, "energy_above_hull_meV_per_atom": 0, "cohesive_energy_eV_per_atom": 3.17, "band_gap_eV": 2.98, "gap_is_direct": true, "least_direct_gap_eV": 2.98, "density_g_per_cm3": 4.9, "volume_Å3_per_atom": 21.0, "magnetic_order": "none", "formation_energy_with_spin_orbit_eV_per_atom": -1.104, "band_gap_with_spin_orbit_eV": 2.99, "least_direct_gap_with_spin_orbit_eV": 2.99, "dimensions_of_bonding": 3, "is_polar": false, "nearest_neighbours_Å": {"I–O": 1.81, "Cs–O": 2.87}, "neighbours": {"Cs1": "6 O at 2.87 Å [CsO₆ octahedron]", "Cs2": "12 O (6 at 3.25 and 6 at 3.39 Å) [distorted CsO₁₂ anticuboctahedron]", "Cs3": "12 O (6 at 3.37, 3 at 3.49 and 3 at 3.66 Å) [distorted CsO₁₂ cuboctahedron]", "I": "6 O (3 at 1.81 and 3 at 2.03 Å)", "O1": "2 I at 2.03 Å (91° apart) and 4 Cs (2 at 3.39 and 2 at 3.49 Å)", "O2": "1 I at 1.81 Å and 5 Cs (1 at 2.87 and 4 at 3.25 to 3.66 Å)"}, "shortest_distances_of_other_pairs_Å": {"Cs–I": 4.01}, "lowest_mixture_of_other_formulas": [{"formula": "Cs3IO5", "space_group": "Cmcm", "share_of_atoms": 0.6, "formation_energy_eV_per_atom": -1.245, "structure_is_from": "Alexandria"}, {"formula": "CsIO3", "space_group": "Pmn2_1", "share_of_atoms": 0.333, "formation_energy_eV_per_atom": -1.02, "structure_is_from": "the Materials Project"}, {"formula": "O2", "space_group": "C2/m", "share_of_atoms": 0.067, "formation_energy_eV_per_atom": -0.028, "structure_is_from": "the Materials Project"}], "energy_above_that_mixture_meV_per_atom": -26}, "notes_on_the_results": {"notes": ["Through its 6 O, I shares a face with 1 I. That count leaves out Cs.", "The relaxed crystal is itself among the listed phases, one built by analogy.", "No moments survive from a start with parallel spins.", "The band gap is direct, at Γ."]}, "run_times": {"relaxation_and_ground_state": ["The learned potential PET-MAD, first guess at the structure, which DFT may not use (30 atoms): 10 s on 4 vCPUs (AMD EPYC).", "Our DFT code, r²SCAN single point, 2 runs (30 atoms): 27 s (18 k-points) and 81 s (32 k-points, spin-polarised) on 4 vCPUs (Intel Xeon).", "Our DFT code, r²SCAN single point (30 atoms, 108 k-points): 21 s on 16 vCPUs (Intel Xeon).", "Our DFT code, r²SCAN relaxation (30 atoms, 32 k-points, 8 steps): 51 s on 16 vCPUs (Intel Xeon).", "Our DFT code, r²SCAN single point with band energies (30 atoms, 32 k-points, bands at 26 k-points): 28 s on 16 vCPUs (Intel Xeon).", "Our DFT code, r²SCAN single point with band energies (30 atoms, 32 k-points, bands at 3 k-points): 37 s on 4 vCPUs (Intel Xeon).", "Our DFT code, r²SCAN+SOC single point with band energies (30 atoms, 18 k-points, bands at 6 k-points): 29 s on 16 vCPUs (Intel Xeon).", "Together these used 45 vCPU-minutes."]}}